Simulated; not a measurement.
{"formula": "Ba3Fe2TeO9", "space_group": "P6_3mc", "property": "infrared spectrum", "method": {"name": "r²SCAN+U (U = 2.5 eV on Fe), from the harmonic vibrations at Γ and the Born charges, with those charges from Berry phases, and with the electronic permittivity in HSE06", "program": "dft", "known_error": "In our tests of r²SCAN on 200 measured infrared and Raman lines of 41 crystals, half of the frequencies were within 1.6% and nine in ten within 7%, soft ones worst, but no intensity was compared with a measurement; none of those tests was on a magnet."}, "notes": ["In our tests HSE06's electronic permittivity was 5% below the measured one in MnO, and 7 to 25% below PBEsol+U's in four oxides.", "By symmetry, the optical modes are 15E2, seen in Raman spectra alone; 11A1 + 14E1, seen in both Raman and infrared spectra; and 3A2 + 12B1 + 3B2, seen in neither.", "Only a few kinds of bond are examined in naming a mode's motion, so it may also stretch others.", "The lines are at their harmonic, transverse frequencies. Stability away from Γ wasn't calculated. Intensities are areas, averaged over directions and for a mole of the formula as it's written. A relative one has the largest as 100, and is null where symmetry forbids the line. Brackets give the direction of the field that is absorbed. Only the main shares of the kinetic energy are given.", "The values leave out spin–orbit coupling.", "The remaining notes are on the crystal's structure and ground state.", "In our tests on oxides, the gap in r²SCAN with a U missed measured ones by 0.5 eV on average, and was about as often too wide as too narrow.", "r²SCAN+U can choose the wrong magnetic order, or give one to a crystal that really has none."], "values": {"infrared_active_lines": 25, "strongest_line_cm-1": 597, "its_intensity_km_per_mol": 2289, "total_intensity_km_per_mol": 12722, "highest_polar_longitudinal_frequency_cm-1": 742, "lines": [{"frequency_cm-1": 53, "symmetry": "E2", "relative_intensity": null, "raman_active": true, "kinetic_energy": "Ba 59%, O 17%"}, {"frequency_cm-1": 56, "symmetry": "E2", "relative_intensity": null, "raman_active": true, "kinetic_energy": "Ba 52%, Fe 19%, O 16%"}, {"frequency_cm-1": 73, "symmetry": "E1 (⊥ c)", "relative_intensity": 6, "raman_active": true, "kinetic_energy": "Ba 44%, O 31%"}, {"frequency_cm-1": 85, "symmetry": "B1", "relative_intensity": null, "raman_active": false, "kinetic_energy": "Ba 97%"}, {"frequency_cm-1": 90, "symmetry": "A1 (∥ c)", "relative_intensity": 2, "raman_active": true, "kinetic_energy": "Ba 91%"}, {"frequency_cm-1": 99, "symmetry": "B1", "relative_intensity": null, "raman_active": false, "kinetic_energy": "Ba 96%"}, {"frequency_cm-1": 103, "symmetry": "A1 (∥ c)", "relative_intensity": 0, "raman_active": true, "kinetic_energy": "Ba 95%"}, {"frequency_cm-1": 110, "symmetry": "E1 (⊥ c)", "relative_intensity": 2, "raman_active": true, "kinetic_energy": "Ba 80%, O 18%"}, {"frequency_cm-1": 114, "symmetry": "B1", "relative_intensity": null, "raman_active": false, "kinetic_energy": "Ba 98%"}, {"frequency_cm-1": 116, "symmetry": "E2", "relative_intensity": null, "raman_active": true, "kinetic_energy": "Ba 91%"}, {"frequency_cm-1": 117, "symmetry": "A1 (∥ c)", "relative_intensity": 16, "raman_active": true, "kinetic_energy": "Ba 55%, Te 21%, O 19%"}, {"frequency_cm-1": 119, "symmetry": "E1 (⊥ c)", "relative_intensity": 6, "raman_active": true, "kinetic_energy": "Ba 51%, O 45%"}, {"frequency_cm-1": 122, "symmetry": "A2", "relative_intensity": null, "raman_active": false, "kinetic_energy": "O 100%"}, {"frequency_cm-1": 132, "symmetry": "E2", "relative_intensity": null, "raman_active": true, "kinetic_energy": "O 43%, Ba 35%, Fe 22%"}, {"frequency_cm-1": 138, "symmetry": "E2", "relative_intensity": null, "raman_active": true, "kinetic_energy": "Ba 50%, O 25%, Te 20%"}, {"frequency_cm-1": 139, "symmetry": "E1 (⊥ c)", "relative_intensity": 43, "raman_active": true, "kinetic_energy": "Ba 53%, O 23%, Te 19%"}, {"frequency_cm-1": 152, "symmetry": "E1 (⊥ c)", "relative_intensity": 7, "raman_active": true, "kinetic_energy": "O 40%, Fe 34%, Ba 18%"}, {"frequency_cm-1": 154, "symmetry": "B2", "relative_intensity": null, "raman_active": false, "kinetic_energy": "O 100%"}, {"frequency_cm-1": 154, "symmetry": "E2", "relative_intensity": null, "raman_active": true, "kinetic_energy": "O 75%"}, {"frequency_cm-1": 160, "symmetry": "B1", "relative_intensity": null, "raman_active": false, "kinetic_energy": "Te 57%, O 21%, Fe 18%"}, {"frequency_cm-1": 176, "symmetry": "B2", "relative_intensity": null, "raman_active": false, "kinetic_energy": "O 100%"}, {"frequency_cm-1": 194, "symmetry": "B1", "relative_intensity": null, "raman_active": false, "kinetic_energy": "Fe 73%, O 23%"}, {"frequency_cm-1": 204, "symmetry": "A2", "relative_intensity": null, "raman_active": false, "kinetic_energy": "O 100%"}, {"frequency_cm-1": 224, "symmetry": "E1 (⊥ c)", "relative_intensity": 28, "raman_active": true, "kinetic_energy": "O 88%"}, {"frequency_cm-1": 225, "symmetry": "E2", "relative_intensity": null, "raman_active": true, "kinetic_energy": "O 73%, Fe 25%"}, {"frequency_cm-1": 231, "symmetry": "A1 (∥ c)", "relative_intensity": 31, "raman_active": true, "kinetic_energy": "Fe 69%, O 19%"}, {"frequency_cm-1": 263, "symmetry": "A2", "relative_intensity": null, "raman_active": false, "kinetic_energy": "O 100%"}, {"frequency_cm-1": 267, "symmetry": "B2", "relative_intensity": null, "raman_active": false, "kinetic_energy": "O 100%"}, {"frequency_cm-1": 270, "symmetry": "E2", "relative_intensity": null, "raman_active": true, "kinetic_energy": "Fe 54%, O 45%"}, {"frequency_cm-1": 277, "symmetry": "E1 (⊥ c)", "relative_intensity": 46, "raman_active": true, "kinetic_energy": "Fe 72%, O 24%"}, {"frequency_cm-1": 296, "symmetry": "A1 (∥ c)", "relative_intensity": 48, "raman_active": true, "kinetic_energy": "Fe 49%, O 40%"}, {"frequency_cm-1": 296, "symmetry": "E1 (⊥ c)", "relative_intensity": 8, "raman_active": true, "kinetic_energy": "O 74%, Fe 26%"}, {"frequency_cm-1": 298, "symmetry": "E2", "relative_intensity": null, "raman_active": true, "kinetic_energy": "O 64%, Fe 36%"}, {"frequency_cm-1": 319, "symmetry": "A1 (∥ c)", "relative_intensity": 23, "raman_active": true, "kinetic_energy": "O 40%, Fe 39%, Te 20%"}, {"frequency_cm-1": 327, "symmetry": "E1 (⊥ c)", "relative_intensity": 19, "raman_active": true, "kinetic_energy": "O 93%"}, {"frequency_cm-1": 328, "symmetry": "B1", "relative_intensity": null, "raman_active": false, "kinetic_energy": "Fe 80%"}, {"frequency_cm-1": 332, "symmetry": "E2", "relative_intensity": null, "raman_active": true, "kinetic_energy": "O 87%"}, {"frequency_cm-1": 373, "symmetry": "E2", "relative_intensity": null, "raman_active": true, "kinetic_energy": "O 74%, Te 24%"}, {"frequency_cm-1": 377, "symmetry": "E1 (⊥ c)", "relative_intensity": 32, "raman_active": true, "kinetic_energy": "O 76%, Te 20%"}, {"frequency_cm-1": 384, "symmetry": "B1", "relative_intensity": null, "raman_active": false, "kinetic_energy": "O 95%"}, {"frequency_cm-1": 402, "symmetry": "A1 (∥ c)", "relative_intensity": 0, "raman_active": true, "kinetic_energy": "O 84%"}, {"frequency_cm-1": 408, "symmetry": "E2", "relative_intensity": null, "raman_active": true, "kinetic_energy": "O 93%"}, {"frequency_cm-1": 409, "symmetry": "E1 (⊥ c)", "relative_intensity": 18, "raman_active": true, "kinetic_energy": "O 91%"}, {"frequency_cm-1": 420, "symmetry": "B1", "relative_intensity": null, "raman_active": false, "kinetic_energy": "O 82%"}, {"frequency_cm-1": 456, "symmetry": "A1 (∥ c)", "relative_intensity": 17, "raman_active": true, "kinetic_energy": "O 90%", "motion": "stretches Fe–O"}, {"frequency_cm-1": 501, "symmetry": "B1", "relative_intensity": null, "raman_active": false, "kinetic_energy": "O 92%", "motion": "stretches Fe–O"}, {"frequency_cm-1": 539, "symmetry": "E1 (⊥ c)", "relative_intensity": 38, "raman_active": true, "kinetic_energy": "O 93%", "motion": "stretches Fe–O"}, {"frequency_cm-1": 544, "symmetry": "E2", "relative_intensity": null, "raman_active": true, "kinetic_energy": "O 95%", "motion": "stretches Fe–O"}, {"frequency_cm-1": 560, "symmetry": "E2", "relative_intensity": null, "raman_active": true, "kinetic_energy": "O 94%", "motion": "stretches Fe–O and Te–O"}, {"frequency_cm-1": 566, "symmetry": "E1 (⊥ c)", "relative_intensity": 26, "raman_active": true, "kinetic_energy": "O 98%", "motion": "stretches Fe–O"}, {"frequency_cm-1": 597, "symmetry": "E1 (⊥ c)", "relative_intensity": 100, "raman_active": true, "kinetic_energy": "O 88%", "motion": "stretches Te–O"}, {"frequency_cm-1": 598, "symmetry": "E2", "relative_intensity": null, "raman_active": true, "kinetic_energy": "O 90%", "motion": "stretches Te–O"}, {"frequency_cm-1": 636, "symmetry": "A1 (∥ c)", "relative_intensity": 38, "raman_active": true, "kinetic_energy": "O 93%", "motion": "stretches Te–O and Fe–O"}, {"frequency_cm-1": 680, "symmetry": "B1", "relative_intensity": null, "raman_active": false, "kinetic_energy": "O 95%", "motion": "stretches Te–O"}, {"frequency_cm-1": 681, "symmetry": "A1 (∥ c)", "relative_intensity": 0, "raman_active": true, "kinetic_energy": "O 99%", "motion": "stretches Te–O"}, {"frequency_cm-1": 705, "symmetry": "B1", "relative_intensity": null, "raman_active": false, "kinetic_energy": "O 89%", "motion": "stretches Fe–O and Te–O"}, {"frequency_cm-1": 739, "symmetry": "B1", "relative_intensity": null, "raman_active": false, "kinetic_energy": "O 95%", "motion": "stretches Fe–O"}, {"frequency_cm-1": 742, "symmetry": "A1 (∥ c)", "relative_intensity": 0, "raman_active": true, "kinetic_energy": "O 94%", "motion": "stretches Fe–O"}]}, "structure": {"cell": {"a": 5.783, "c": 14.256}, "sites": [["Ba", "2a", 0, 0, 0], ["Ba", "2b", "1/3", "2/3", 0.1522], ["Ba", "2b", "1/3", "2/3", 0.8367], ["Fe", "2a", 0, 0, 0.2383], ["Fe", "2b", "1/3", "2/3", 0.6057], ["Te", "2b", "1/3", "2/3", 0.4072], ["O", "6c", 0.1647, 0.8353, 0.668], ["O", "6c", 0.173, 0.827, 0.3327], ["O", "6c", 0.4844, 0.5156, 0.4927]], "relaxed_in": "r²SCAN+U (U = 2.5 eV on Fe)", "starting_structure": "a calculated one from the Materials Project"}, "ground_state": {"method": "r²SCAN+U", "program": "dft", "energy_above_hull_meV_per_atom": 0, "magnetic_order": "antiferromagnetic"}, "notes_on_the_results": {"notes": ["The Born charges, as means over directions and each element's atoms, are 2.80 for Ba, 3.89 for Fe, 4.98 for Te and −2.35 for O. A line's dipole needn't follow from the mean Born charges, since their principal values run from −3.85 to −1.78 for O."]}, "run_times": {"this_property": ["r²SCAN+U finite-difference Γ-point phonons with their ground state (30 atoms, 50 k-points, spin-polarised): 12 min on 16 vCPUs (AMD EPYC).", "r²SCAN+U single point with Berry-phase polarisation, 25 runs (30 atoms, 50 k-points, spin-polarised): 15 to 33 s each on 16 vCPUs, summing to 10 min.", "HSE06 single point (30 atoms, 18 k-points, spin-polarised): 66 s on 16 vCPUs (AMD EPYC).", "HSE06 DFPT permittivity and Born charges with their ground state (30 atoms, 18 k-points, further k-points of its own for the field's response, spin-polarised): 7.0 min on 32 vCPUs (AMD EPYC).", "Together these used 10 vCPU-hours."]}}